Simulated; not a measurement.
{"formula": "Hf2CuGe4", "space_group": "Cmcm", "property": "Seebeck coefficient against doping and temperature", "of": {"carriers": "holes"}, "method": {"name": "Boltzmann equation at a constant relaxation time, on r²SCAN's bands with spin–orbit coupling", "program": "The DFT code and BoltzTraP2 26.3.1", "known_error": "In our tests on six undoped semimetals at 300 K, it had the wrong sign in four, and missed the measured coefficients by 9 to 177 μV/K. In later tests with the DFT code on ScAs and WSi₂, whose bands overlap by over 1 eV, it had the right signs, and missed their small coefficients by up to 7 μV/K. Our only test on a doped crystal whose bands overlap by over 0.1 eV in r²SCAN was Cu₃SbSe₄, which is really a semiconductor, and there it missed measured coefficients by up to 340 μV/K. Our checks add no k-points between the lines that a note describes, so a value can occasionally be off by several times what they show, above all where many bands cross near an edge, as in a supercell."}, "notes": ["Each mass is that of one parabolic band with as many holes and the same conductivity or Seebeck coefficient. Those are of the holes alone, and count the undoped crystal's own among them.", "The values without an axis are for grains of all orientations side by side.", "While one sign of carrier conducts, the coefficient depends on how the relaxation time changes with energy, and not on its length. The second set of values has scattering in proportion to the density of states, which in doped crystals missed measurements by more, nearly always falling short, and sometimes had the wrong sign. Among undoped semimetals it had the measured sign in CoSi, NbP, NbAs, TaAs and ScAs, but on r²SCAN's bands not in Fe₂VAl.", "Doping only moves the Fermi level in the static crystal's bands, which is crude at 10²¹ per cm³. Phonon drag and polarons are left out, and whether the crystal can be so doped or so heated isn't calculated."], "caution": "Some of these results are doubtful; see the notes after them.", "structure": {"cell": {"a": 3.775, "b": 33.228, "c": 3.754}, "sites": [["Hf", "4c", 0, 0.0479, 0.25], ["Hf", "4c", 0, 0.3222, 0.25], ["Cu", "4c", 0, 0.7499, 0.25], ["Ge", "4c", 0, 0.2024, 0.25], ["Ge", "4c", 0, 0.473, 0.25], ["Ge", "4c", 0, 0.6132, 0.25], ["Ge", "4c", 0, 0.8865, 0.25]], "relaxed_in": "r²SCAN", "starting_structure": "a measured one from the Crystallography Open Database"}, "values": {"net_doping_per_cm3": [1e+18, 1e+19, 1e+20, 1e+21], "seebeck_coefficient_microvolt_per_K": {"300 K": [6, 6, 6, 2], "600 K": [9, 9, 9, 5], "900 K": [12, 12, 11, 9]}, "seebeck_coefficient_with_scattering_by_density_of_states_microvolt_per_K": {"300 K": [-13, -13, -14, -15], "600 K": [-18, -18, -19, -21], "900 K": [-19, -19, -20, -23]}, "seebeck_coefficient_by_axis_microvolt_per_K": {"a": {"300 K": [8, 8, 7, 2], "600 K": [12, 12, 11, 6], "900 K": [14, 14, 14, 10]}, "b": {"300 K": [3, 3, 2, -11], "600 K": [7, 7, 6, -3], "900 K": [16, 16, 15, 9]}, "c": {"300 K": [5, 5, 5, 5], "600 K": [7, 7, 7, 7], "900 K": [7, 7, 7, 8]}}, "conductivity_over_relaxation_time_1e18_per_ohm_m_s": {"300 K": [240, 240, 240, 250], "600 K": [240, 240, 240, 240], "900 K": [230, 230, 230, 240]}, "conductivity_over_relaxation_time_by_axis_1e18_per_ohm_m_s": {"a": {"300 K": [330, 330, 330, 350], "600 K": [320, 320, 330, 340], "900 K": [320, 320, 320, 330]}, "b": {"300 K": [99, 99, 99, 95], "600 K": [92, 92, 93, 92], "900 K": [88, 88, 88, 90]}, "c": {"300 K": [290, 290, 290, 300], "600 K": [290, 290, 290, 300], "900 K": [290, 290, 290, 300]}}, "undoped_seebeck_coefficient_microvolt_per_K": {"300 K": 6, "600 K": 9, "900 K": 12}, "undoped_seebeck_coefficient_with_scattering_by_density_of_states_microvolt_per_K": {"300 K": -13, "600 K": -18, "900 K": -19}, "undoped_seebeck_coefficient_by_axis_microvolt_per_K": {"a": {"300 K": 8, "600 K": 12, "900 K": 14}, "b": {"300 K": 3, "600 K": 7, "900 K": 16}, "c": {"300 K": 5, "600 K": 7, "900 K": 7}}, "undoped_conductivity_over_relaxation_time_1e18_per_ohm_m_s": {"300 K": 240, "600 K": 240, "900 K": 230}, "undoped_conductivity_over_relaxation_time_by_axis_1e18_per_ohm_m_s": {"a": {"300 K": 330, "600 K": 320, "900 K": 320}, "b": {"300 K": 99, "600 K": 92, "900 K": 88}, "c": {"300 K": 290, "600 K": 290, "900 K": 290}}, "undoped_carriers_of_each_sign_per_cm3": {"300 K": 3.8e+21, "600 K": 3.8e+21, "900 K": 3.9e+21}, "fermi_level_below_the_valence_band_top_eV": {"300 K": [0.93, 0.93, 0.93, 0.99], "600 K": [0.92, 0.92, 0.92, 0.98], "900 K": [0.91, 0.91, 0.91, 0.97]}, "conductivity_mass_in_electron_masses": {"300 K": [0.65, 0.65, 0.65, 0.72], "600 K": [0.68, 0.68, 0.68, 0.75], "900 K": [0.71, 0.71, 0.71, 0.78]}, "seebeck_mass_in_electron_masses": {"300 K": [1.0, 1.0, 0.99, 0.57], "600 K": [0.89, 0.89, 0.87, 0.69], "900 K": [0.89, 0.89, 0.88, 0.8]}, "highest_power_factor_over_relaxation_time_1e10_W_per_m_K2_s": {"300 K": 0.88, "600 K": 1.9, "900 K": 3.1}, "doping_at_that_power_factor_per_cm3": {"300 K": 1e+17, "600 K": 1e+17, "900 K": 1e+17}, "seebeck_coefficient_at_that_power_factor_microvolt_per_K": {"300 K": 6, "600 K": 9, "900 K": 12}, "overlap_of_these_bands_eV": 2.54}, "ground_state": {"method": "r²SCAN", "program": "dft", "energy_above_hull_meV_per_atom": 0, "magnetic_order": "none"}, "notes_on_the_results": {"notes": ["The undoped crystal's own electrons and holes change the coefficient by 10 μV/K or more up to 10²¹ per cm³ at 300 K, up to 10²¹ at 600 K and up to 10²¹ at 900 K, and the second set's often at heavier doping and lower temperature too. Those values hang on the overlap, and on giving electrons and holes the same relaxation time.", "The bands have an overlap of 2.54 eV, against an overlap of 2.61 eV without spin–orbit coupling. A narrow gap or an overlap can change much with the method, and these results with it.", "The sums count the calculated bands' states within 1.2 eV of the band edges, with BoltzTraP2's limit on the Fermi function's argument (fd._FD_XMAX) set to 60. For the second set, our script finds the mean squared velocity at each energy in bins of 0.005 meV, on up to eight randomly shifted k-meshes.", "BoltzTraP2 interpolated the bands from 2,470 k-points that symmetry leaves distinct, and misses further points in and around the overlap by about 8 meV. The crystal's lattice planes lie up to 16.6 Å apart, so each k-point near a band edge was put on a line of 16 across the zone, at right angles to those planes. As a check, the sums were repeated with lines of half as many, and with a Fourier series that is smoother from one line to the next, and on a coarser mesh of the interpolated bands, each time with other random shifts. That changes the given tables of Seebeck coefficients and conductivities by 3% or less, with a coefficient's size taken as at least 86 μV/K and at most 500.", "If the real crystal has a gap, even HSE06 may leave it too narrow or closed, since the structure was relaxed without one, which can move the bonds that set it.", "The undoped values hang on the overlap, and the coefficient above all on the assumption that electrons and holes have the same relaxation time. At 300, 600 and 900 K the two sets disagree even in its sign, so the bands alone don't settle it.", "The highest power factor is sought among the dopings of 10¹⁷ to 10²¹ per cm³ that give the coefficient the carriers' own sign, and leave the Fermi level within 0.5 eV of the overlap. At 300, 600 and 900 K it is still rising at one of those limits. At 300, 600 and 900 K its coefficient is under 100 μV/K in size, so the carriers' own conduction of heat would leave a poor thermoelectric."]}, "run_times": {"this_property": ["r²SCAN+SOC single point with band energies, 7 runs (14 atoms, 216 k-points): from 50 s (bands at 45 k-points) to 1.8 min (bands at 130 k-points) on 16 vCPUs, summing to 9.8 min.", "r²SCAN+SOC single point with band energies, 11 runs (14 atoms, 216 k-points): from 2.1 min to 6.5 min (both of those: bands at 155 k-points) on 16 vCPUs (Intel Xeon), summing to 44 min.", "BoltzTraP2, band interpolation and Boltzmann transport, 4 runs (14 atoms, 23 bands): from 1.9 min (1,757 irreducible k-points) to 3.5 min (2,470 irreducible k-points) on 4 vCPUs, summing to 11 min.", "Together these used 15 vCPU-hours."]}}